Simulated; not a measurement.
{"material": "amorphous SiO₂/largely crystalline HfO₂ with an oxide layer of 75% V and 25% Sn", "family": "dipole layers between amorphous silica and largely crystalline hafnia", "design": {"dopant": "Sn", "codopant": "V", "share": 75}, "added_cations_1e14_per_cm2": {"Sn": 1.81, "V": 5.44}, "method": "Learned potentials made this structure. NEP89 quenched the two films, and PET-MAD relaxed them, and then, with every mass set to 25 u, melted the middle of the stack at 5000 K, held it at 3200 K for 4.5 ps, cooled it to 1400 K in 9 ps and then to 100 K, and relaxed it. r²SCAN at 500 eV (PAW, Γ point, dipole correction) then relaxed it for up to 12 steps, towards 0.12 eV/Å. Atoms tagged 0 stayed where the potentials put them, and those tagged 2 moved as one body. The undoped stacks' and crystalline oxides' values were calculated beforehand in the DFT code, with the same PAW files. A threshold shift is the vacuum step of a blank, which is the same stack with a layer of HfO₂, less this stack's.", "check_against_measurements": "This method missed its check: for six elements, differences between mean shifts were 0.32 V off, where 0.25 was allowed and predicting no change gives 0.44. That supports a large change's direction, and not its size. The other quantities are unchecked. No measured shift was compared for Sn. No measured shift was compared for V.", "limits": "There is no silicon channel, gate metal or fixed charge, and the layer was put at the interface by hand. The potentials have no explicit long-range electrostatics. PET-MAD's energies favour large dipoles more than r²SCAN's do, so it probably exaggerates differences between layers. The slab's free faces can set its gap. The melt's height is fixed by an assumed volume for each oxide, which the added thickness mostly repeats.", "note": "This is one small glass. Its step scatters from glass to glass by 0.6 to 1.2 V, depending on the layer, so only the mean of many is a prediction. A state's shares are as the DFT code divides it among the atoms, and another division would give other shares.", "zero_of_the_shifts": "The blank only adds HfO₂ to HfO₂, which should shift nothing, yet its vacuum step lies 0.26 ± 0.05 V from that of the stack with no layer, for an unknown cause. So the zero of these shifts is unsure by about that much, and those from the blank were mostly more negative than the measured ones. This layer's mean shift is negative from the blank and positive from the stack with no layer, so the calculation doesn't show which way it moves a threshold.", "threshold_shift_of_all_cells_V": {"mean": -0.144, "standard_error": 0.078, "cells": 119, "mean_from_the_stack_with_no_layer": 0.134}, "r2SCAN": {"vacuum_step_hafnia_less_silica_eV": 0.026, "slab_gap_eV": 1.081, "highest_filled_state_shares": {"Si": 0.0, "O": 0.95, "Hf": 0.05, "V": 0.0, "Sn": 0.0}, "lowest_empty_state_shares": {"Si": 0.02, "O": 0.28, "Hf": 0.01, "V": 0.69, "Sn": 0.0}, "threshold_shift_V": -1.57, "largest_force_left_eV_per_angstrom": 0.053, "dopants": {"Sn": {"effective_coordination_number": 5.16, "oxygen_bond_angstrom": 2.02, "share_of_its_oxygens_on_Si": 0.45, "share_of_its_oxygens_on_Hf": 0.45}, "V": {"effective_coordination_number": 3.56, "oxygen_bond_angstrom": 1.717, "share_of_its_oxygens_on_Si": 0.29, "share_of_its_oxygens_on_Hf": 0.5}}, "Si_O_Si_bridges": 41, "oxygens_on_one_Si": 14, "O_O_bonds": 0}, "structure_from_the_learned_potentials": {"cell_angstrom": [10.5, 10.5, 30.0], "elements": "Si O Si Si Si O O O O Si O O Si O O O O O Si O O Si O O Si Si O Si O Si O O O O Si O O Si O Si O O O Si Si O Si Si Si O Si O O O Si O O O O O O O O Si O O O O O Si O O Hf O Hf O O O O O O Hf O O O Hf Hf O Hf O O Hf Hf Hf O O Hf O Hf O O Hf Hf Hf O Hf O O O Hf O O Hf Hf Hf O O O O O O Hf O O Hf O O O O O O O O O O Hf O O Hf Hf O O O O O O O O O V O O O O O O O V O V Sn V O V O Sn V O O O O", "tags": "000010011100010000011100110110011101101110000110110000111001101111001000221212122212212122222111211121122122221122122121122111222221111112111111111111111111111111111111111", "positions_angstrom": [[8.664, 9.329, 6.346], [10.185, 8.838, 6.286], [7.684, 6.596, 6.2], [7.259, 2.282, 8.625], [9.222, 1.013, 10.596], [2.057, 10.131, 6.268], [5.978, 1.662, 7.832], [2.857, 6.692, 11.95], [5.403, 7.423, 11.567], [2.837, 2.403, 9.144], [9.453, 3.037, 5.353], [3.985, 9.291, 7.743], [4.941, 5.082, 6.373], [10.052, 2.4, 10.407], [10.035, 4.465, 7.602], [1.264, 8.725, 8.331], [8.048, 9.364, 7.866], [1.68, 3.224, 8.399], [7.469, 8.053, 8.666], [9.711, 7.994, 14.861], [3.602, 7.37, 9.652], [0.832, 8.413, 14.826], [6.226, 5.941, 5.856], [8.746, 0.332, 5.736], [5.24, 4.356, 9.283], [4.148, 6.605, 10.994], [8.416, 2.32, 7.51], [8.544, 1.116, 13.71], [4.226, 3.143, 9.19], [5.539, 1.998, 6.286], [4.389, 0.881, 6.016], [0.609, 7.843, 10.746], [8.819, 4.584, 11.51], [7.812, 1.292, 9.812], [3.386, 0.126, 7.057], [9.5, 2.266, 14.272], [0.549, 4.79, 10.089], [2.026, 5.938, 6.22], [9.009, 0.729, 12.183], [6.865, 8.129, 11.688], [6.743, 3.714, 9.245], [6.88, 1.986, 5.363], [7.811, 8.13, 5.598], [4.512, 8.522, 9.044], [0.859, 4.606, 8.516], [6.557, 9.582, 12.246], [10.415, 3.564, 14.084], [1.22, 8.806, 6.71], [10.22, 3.842, 11.147], [4.794, 5.17, 10.609], [9.922, 4.499, 5.973], [8.8, 5.603, 5.577], [1.813, 5.718, 7.821], [5.887, 7.891, 8.525], [1.359, 7.334, 12.126], [0.438, 6.171, 12.675], [7.722, 7.294, 12.787], [4.932, 5.23, 7.976], [3.539, 5.602, 5.754], [2.066, 9.789, 10.695], [1.97, 1.904, 17.1], [0.9, 5.006, 5.456], [4.654, 9.823, 10.099], [0.797, 9.163, 9.835], [7.727, 8.105, 10.271], [10.103, 10.274, 9.933], [4.967, 3.49, 6.062], [1.839, 7.519, 5.967], [1.35, 8.495, 13.265], [8.409, 1.913, 5.939], [7.998, 6.759, 7.814], [3.024, 1.074, 8.3], [6.291, 5.246, 23.121], [7.402, 3.496, 22.831], [4.821, 0.073, 20.43], [10.124, 10.494, 22.633], [8.808, 8.702, 20.791], [7.733, 1.747, 24.645], [1.61, 7.184, 15.575], [4.924, 1.744, 24.597], [10.123, 3.489, 22.629], [3.626, 10.493, 24.22], [3.289, 3.49, 18.902], [2.154, 10.493, 22.828], [7.404, 10.498, 22.832], [2.812, 0.015, 16.583], [1.039, 1.743, 23.11], [3.474, 1.71, 20.762], [1.041, 8.744, 23.113], [2.482, 8.744, 24.643], [2.482, 1.746, 24.636], [8.878, 3.494, 24.218], [1.041, 5.242, 23.111], [9.736, 3.504, 20.523], [6.249, 0.044, 19.002], [6.094, 7.138, 19.116], [6.292, 8.748, 23.119], [8.036, 8.873, 17.057], [9.943, 6.995, 20.51], [6.008, 5.116, 20.819], [4.875, 10.496, 22.637], [4.666, 6.957, 20.471], [2.04, 5.167, 19.415], [8.878, 10.496, 24.22], [7.735, 5.245, 24.647], [2.059, 8.744, 19.303], [10.176, 1.744, 24.59], [4.925, 5.245, 24.596], [2.153, 6.994, 22.829], [6.288, 1.747, 23.12], [0.924, 10.455, 19.047], [4.169, 6.652, 16.031], [3.627, 6.993, 24.221], [3.624, 3.494, 24.22], [9.953, 10.476, 20.519], [10.121, 6.992, 22.629], [4.925, 8.743, 24.593], [1.252, 9.813, 15.518], [2.482, 5.243, 24.642], [8.642, 10.408, 19.018], [5.992, 1.763, 21.024], [8.881, 6.994, 24.221], [7.735, 8.75, 24.647], [0.758, 1.707, 20.987], [2.024, 1.781, 19.351], [3.39, 0.217, 18.662], [4.874, 6.994, 22.636], [10.176, 5.242, 24.586], [4.874, 3.494, 22.638], [2.154, 3.495, 22.825], [10.177, 8.739, 24.589], [6.941, 1.349, 13.763], [0.716, 3.487, 19.11], [6.073, 8.84, 20.976], [3.598, 8.756, 20.538], [5.654, 10.386, 13.874], [8.786, 5.323, 20.806], [7.403, 6.997, 22.837], [7.439, 8.768, 19.285], [4.711, 3.365, 20.489], [1.238, 3.539, 15.058], [8.766, 1.698, 20.534], [3.356, 6.723, 18.757], [0.918, 7.022, 19.078], [6.084, 5.0, 17.666], [8.093, 3.549, 19.218], [4.284, 0.139, 15.354], [8.063, 1.684, 17.514], [2.775, 1.829, 10.692], [3.449, 0.222, 11.006], [6.406, 2.948, 16.06], [5.743, 2.58, 18.664], [0.485, 3.543, 12.555], [3.964, 0.162, 12.573], [0.774, 5.26, 21.007], [3.843, 3.536, 16.052], [8.815, 10.477, 14.857], [2.241, 3.532, 16.469], [0.828, 8.751, 20.993], [8.249, 8.952, 15.451], [7.346, 5.432, 19.268], [2.849, 6.87, 16.836], [2.773, 8.634, 17.316], [7.549, 1.547, 18.984], [9.443, 4.806, 14.473], [9.046, 5.94, 12.946], [5.449, 3.51, 17.17], [3.523, 5.206, 20.79], [6.652, 8.893, 14.843], [8.605, 6.984, 18.899], [2.005, 5.11, 17.204]]}, "structure_after_r2SCAN": {"cell_angstrom": [10.5, 10.5, 30.0], "elements": "Si O Si Si Si O O O O Si O O Si O O O O O Si O O Si O O Si Si O Si O Si O O O O Si O O Si O Si O O O Si Si O Si Si Si O Si O O O Si O O O O O O O O Si O O O O O Si O O Hf O Hf O O O O O O Hf O O O Hf Hf O Hf O O Hf Hf Hf O O Hf O Hf O O Hf Hf Hf O Hf O O O Hf O O Hf Hf Hf O O O O O O Hf O O Hf O O O O O O O O O O Hf O O Hf Hf O O O O O O O O O V O O O O O O O V O V Sn V O V O Sn V O O O O", "tags": "000010011100010000011100110110011101101110000110110000111001101111001000221212122212212122222111211121122122221122122121122111222221111112111111111111111111111111111111111", "positions_angstrom": [[8.664, 9.329, 6.346], [10.185, 8.838, 6.286], [7.684, 6.596, 6.2], [7.259, 2.282, 8.625], [9.222, 1.014, 10.539], [2.057, 10.131, 6.268], [5.978, 1.662, 7.832], [2.9, 6.648, 11.91], [5.472, 7.331, 11.509], [2.839, 2.408, 9.136], [9.453, 3.037, 5.353], [3.985, 9.291, 7.743], [4.941, 5.082, 6.373], [9.965, 2.448, 10.356], [10.035, 4.465, 7.602], [1.264, 8.725, 8.331], [8.048, 9.364, 7.866], [1.68, 3.224, 8.399], [7.469, 8.053, 8.666], [9.721, 7.615, 14.61], [3.623, 7.346, 9.631], [0.844, 8.134, 14.723], [6.226, 5.941, 5.856], [8.746, 0.332, 5.736], [5.244, 4.332, 9.266], [4.184, 6.565, 10.961], [8.416, 2.32, 7.51], [8.607, 0.956, 13.643], [4.246, 3.109, 9.145], [5.539, 1.998, 6.286], [4.389, 0.881, 6.016], [0.619, 7.808, 10.687], [8.845, 4.623, 11.631], [7.786, 1.259, 9.787], [3.386, 0.126, 7.057], [9.579, 2.063, 14.256], [0.53, 4.782, 10.08], [2.026, 5.938, 6.22], [9.047, 0.65, 12.099], [6.922, 8.043, 11.678], [6.756, 3.715, 9.233], [6.88, 1.986, 5.363], [7.811, 8.13, 5.598], [4.512, 8.522, 9.044], [0.859, 4.606, 8.516], [6.552, 9.498, 12.195], [10.484, 3.372, 14.053], [1.22, 8.806, 6.71], [10.192, 3.857, 11.166], [4.77, 5.107, 10.594], [9.922, 4.499, 5.973], [8.8, 5.603, 5.577], [1.813, 5.718, 7.821], [5.887, 7.891, 8.525], [1.386, 7.245, 12.036], [0.514, 6.033, 12.549], [7.78, 7.24, 12.797], [4.932, 5.23, 7.976], [3.539, 5.602, 5.754], [2.058, 9.788, 10.699], [2.018, 1.593, 16.934], [0.9, 5.006, 5.456], [4.643, 9.809, 10.101], [0.797, 9.162, 9.83], [7.773, 8.058, 10.256], [10.123, 10.291, 9.863], [4.967, 3.49, 6.062], [1.839, 7.519, 5.967], [1.35, 8.389, 13.181], [8.409, 1.913, 5.939], [7.998, 6.759, 7.814], [3.024, 1.074, 8.3], [6.39, 4.921, 22.882], [7.502, 3.171, 22.591], [4.9, -0.243, 20.208], [10.223, 10.169, 22.394], [8.896, 8.384, 20.57], [7.832, 1.422, 24.405], [1.636, 6.888, 15.391], [5.024, 1.419, 24.357], [10.222, 3.164, 22.39], [3.726, 10.168, 23.98], [3.354, 3.191, 18.613], [2.254, 10.168, 22.588], [7.503, 10.173, 22.592], [2.795, -0.279, 16.452], [1.138, 1.418, 22.871], [3.571, 1.421, 20.523], [1.14, 8.418, 22.873], [2.582, 8.42, 24.403], [2.581, 1.421, 24.397], [8.978, 3.169, 23.978], [1.14, 4.917, 22.872], [9.825, 3.187, 20.295], [6.312, -0.278, 18.77], [6.182, 6.82, 18.873], [6.391, 8.423, 22.88], [8.192, 8.575, 16.807], [10.033, 6.68, 20.277], [6.107, 4.789, 20.554], [4.974, 10.171, 22.398], [4.767, 6.634, 20.239], [2.122, 4.863, 19.199], [8.977, 10.171, 23.98], [7.834, 4.92, 24.408], [2.152, 8.425, 19.098], [10.276, 1.42, 24.35], [5.024, 4.92, 24.356], [2.252, 6.668, 22.59], [6.388, 1.422, 22.881], [1.011, 10.137, 18.798], [4.213, 6.315, 15.811], [3.726, 6.668, 23.982], [3.724, 3.168, 23.981], [10.042, 10.16, 20.283], [10.221, 6.668, 22.39], [5.024, 8.418, 24.353], [1.157, 9.505, 15.495], [2.581, 4.918, 24.402], [8.714, 10.092, 18.794], [6.097, 1.445, 20.764], [8.98, 6.669, 23.981], [7.834, 8.425, 24.407], [0.843, 1.39, 20.745], [2.102, 1.47, 19.144], [3.468, -0.108, 18.473], [4.973, 6.669, 22.397], [10.276, 4.917, 24.347], [4.973, 3.169, 22.398], [2.253, 3.17, 22.585], [10.276, 8.414, 24.349], [7.018, 1.221, 13.717], [0.803, 3.179, 18.872], [6.163, 8.515, 20.735], [3.694, 8.43, 20.317], [5.676, 10.315, 13.814], [8.868, 5.007, 20.555], [7.502, 6.672, 22.597], [7.512, 8.457, 19.099], [4.807, 3.055, 20.254], [1.344, 3.266, 14.963], [8.858, 1.379, 20.313], [3.454, 6.414, 18.531], [1.011, 6.708, 18.842], [6.275, 4.71, 17.367], [8.195, 3.223, 18.982], [4.248, -0.058, 15.226], [8.078, 1.36, 17.285], [2.761, 1.846, 10.679], [3.442, 0.235, 10.98], [6.47, 2.619, 15.823], [5.814, 2.308, 18.432], [0.504, 3.404, 12.508], [3.976, 0.194, 12.529], [0.852, 4.943, 20.766], [3.927, 3.257, 15.88], [8.892, 10.169, 14.622], [2.35, 3.241, 16.378], [0.916, 8.434, 20.75], [8.245, 8.674, 15.206], [7.452, 5.114, 19.011], [2.912, 6.571, 16.643], [2.872, 8.321, 17.097], [7.627, 1.23, 18.776], [9.565, 4.628, 14.51], [9.174, 5.943, 13.131], [5.556, 3.233, 16.94], [3.617, 4.878, 20.55], [6.596, 8.792, 14.786], [8.691, 6.685, 18.666], [2.068, 4.85, 17.009]]}, "run_times": ["melt and quench of 2 cells with the learned potential PET-MAD, 64 runs (171 atoms): 2,137 to 6,844 s each on 4 vCPUs (AMD EPYC, Intel Xeon).", "r²SCAN relaxation, 128 runs (171 atoms): 112 to 1,856 s each on 16 vCPUs (AMD EPYC, Intel Xeon).", "HSE06 single point, 4 runs (171 atoms): 634 to 1,281 s each on 16 vCPUs (AMD EPYC, Intel Xeon)."]}